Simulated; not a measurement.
{"material": "amorphous SiO₂/largely crystalline HfO₂ with an oxide layer of 75% Al and 25% Ge", "family": "dipole layers between amorphous silica and largely crystalline hafnia", "design": {"dopant": "Ge", "codopant": "Al", "share": 75}, "added_cations_1e14_per_cm2": {"Al": 5.44, "Ge": 1.81}, "method": "Learned potentials made this structure. NEP89 quenched the two films, and PET-MAD relaxed them, and then, with every mass set to 25 u, melted the middle of the stack at 5000 K, held it at 3200 K for 4.5 ps, cooled it to 1400 K in 9 ps and then to 100 K, and relaxed it. r²SCAN at 500 eV (PAW, Γ point, dipole correction) then relaxed it for up to 12 steps, towards 0.12 eV/Å. Atoms tagged 0 stayed where the potentials put them, and those tagged 2 moved as one body. The undoped stacks' and crystalline oxides' values were calculated beforehand in the DFT code, with the same PAW files. A threshold shift is the vacuum step of a blank, which is the same stack with a layer of HfO₂, less this stack's.", "check_against_measurements": "This method missed its check: for six elements, differences between mean shifts were 0.32 V off, where 0.25 was allowed and predicting no change gives 0.44. That supports a large change's direction, and not its size. The other quantities are unchecked. Measured with Al alone, in other stacks: +40 mV for each 10¹⁴/cm² (Suarez-Segovia et al., IEEE Electron Device Letters), and +0.12 V for 0.56 nm of its oxide (Zheng et al., IEEE Transactions on Electron Devices, 2022). No measured shift was compared for Ge.", "limits": "There is no silicon channel, gate metal or fixed charge, and the layer was put at the interface by hand. The potentials have no explicit long-range electrostatics. PET-MAD's energies favour large dipoles more than r²SCAN's do, so it probably exaggerates differences between layers. The slab's free faces can set its gap. The melt's height is fixed by an assumed volume for each oxide, which the added thickness mostly repeats.", "note": "This is one small glass. Its step scatters from glass to glass by 0.6 to 1.2 V, depending on the layer, so only the mean of many is a prediction. A state's shares are as the DFT code divides it among the atoms, and another division would give other shares.", "zero_of_the_shifts": "The blank only adds HfO₂ to HfO₂, which should shift nothing, yet its vacuum step lies 0.26 ± 0.05 V from that of the stack with no layer, for an unknown cause. So the zero of these shifts is unsure by about that much, and those from the blank were mostly more negative than the measured ones.", "threshold_shift_of_all_cells_V": {"mean": 0.224, "standard_error": 0.083, "cells": 125, "mean_from_the_stack_with_no_layer": 0.476}, "r2SCAN": {"vacuum_step_hafnia_less_silica_eV": -1.619, "slab_gap_eV": 3.74, "highest_filled_state_shares": {"Si": 0.02, "O": 0.95, "Hf": 0.01, "Al": 0.01, "Ge": 0.0}, "lowest_empty_state_shares": {"Si": 0.0, "O": 0.46, "Hf": 0.54, "Al": 0.0, "Ge": 0.0}, "threshold_shift_V": 0.093, "largest_force_left_eV_per_angstrom": 0.105, "dopants": {"Al": {"effective_coordination_number": 4.13, "oxygen_bond_angstrom": 1.782, "share_of_its_oxygens_on_Si": 0.43, "share_of_its_oxygens_on_Hf": 0.57}, "Ge": {"effective_coordination_number": 3.96, "oxygen_bond_angstrom": 1.757, "share_of_its_oxygens_on_Si": 0.62, "share_of_its_oxygens_on_Hf": 0.25}}, "Si_O_Si_bridges": 39, "oxygens_on_one_Si": 19, "O_O_bonds": 0}, "structure_from_the_learned_potentials": {"cell_angstrom": [10.5, 10.5, 29.0], "elements": "Si Si O O Si O Si O Si Si O O O O O O Si O O Si O O Si O O O O O Si O O O O Si O O Si Si O O Si O Si Si O O Si Si O O O O O O Si O O O O O O O Si O O Si O Si Si O O Si O O O Hf Hf O Hf Hf O Hf Hf O O O O O O Hf O O O O O O O O O Hf Hf O O O Hf Hf O O O Hf O O O O Hf O Hf O O Hf Hf O Hf Hf Hf Hf O O O O O Hf O Hf O O O O O Hf O O O Hf O O O O O O O Al Al O O Ge O Al Al O Ge Al O O Al", "tags": "101011110001111000100001101100000001100111100011101010011100011000010001112212221112122122111221222121121112122221211122121121211122221121211122111111111111111111111", "positions_angstrom": [[0.438, 4.742, 13.804], [3.743, 7.962, 6.309], [8.092, 0.728, 17.072], [6.683, 7.696, 8.204], [9.318, 9.152, 12.234], [1.205, 7.763, 9.671], [4.822, 9.477, 12.129], [2.72, 5.62, 9.364], [7.82, 4.75, 7.362], [2.595, 2.684, 7.638], [5.491, 1.182, 6.475], [0.286, 3.431, 12.824], [0.293, 8.994, 12.867], [5.569, 8.123, 12.604], [3.245, 9.537, 12.377], [7.615, 5.301, 8.881], [2.109, 6.927, 8.618], [10.08, 1.79, 8.475], [6.349, 6.696, 10.651], [6.416, 6.373, 9.089], [4.412, 10.348, 8.437], [3.906, 3.559, 7.958], [4.159, 0.345, 6.901], [5.478, 9.805, 10.665], [6.949, 5.986, 13.169], [9.396, 4.462, 7.199], [5.062, 2.908, 12.801], [4.322, 1.505, 10.646], [6.806, 7.455, 6.592], [1.114, 6.364, 7.487], [6.284, 1.548, 8.972], [2.072, 2.208, 9.075], [2.573, 7.153, 5.457], [4.028, 4.717, 9.079], [5.128, 5.672, 8.426], [0.048, 4.348, 15.289], [0.036, 8.88, 9.413], [6.64, 1.864, 7.406], [7.368, 5.939, 6.337], [1.966, 5.356, 13.735], [1.207, 2.244, 12.319], [2.612, 2.932, 11.925], [8.963, 0.955, 18.392], [9.496, 8.738, 6.664], [3.752, 9.564, 6.009], [1.523, 3.654, 6.965], [6.165, 4.587, 16.182], [0.78, 1.28, 9.449], [4.519, 4.124, 10.507], [0.493, 5.216, 5.269], [9.593, 9.351, 10.624], [6.892, 3.44, 7.129], [1.496, 1.121, 13.497], [9.544, 8.254, 8.225], [1.056, 6.641, 5.894], [8.457, 10.26, 13.058], [0.942, 10.21, 9.075], [0.557, 1.481, 11.041], [3.296, 7.754, 7.873], [2.926, 1.389, 6.748], [8.011, 1.134, 7.009], [9.658, 5.666, 13.344], [4.124, 2.882, 11.443], [10.473, 7.84, 5.712], [5.292, 7.533, 5.976], [9.605, 1.288, 6.981], [10.063, 10.273, 6.599], [5.18, 0.553, 9.666], [0.107, 3.94, 6.261], [7.954, 8.522, 6.122], [10.096, 2.412, 5.872], [6.832, 7.184, 12.115], [6.052, 2.153, 20.062], [0.686, 9.253, 20.073], [1.917, 4.018, 21.914], [8.637, 0.517, 23.296], [6.688, 3.933, 19.143], [4.636, 7.523, 21.72], [3.39, 0.519, 23.305], [6.051, 2.269, 22.195], [4.966, 8.178, 17.422], [3.083, 9.116, 16.769], [3.442, 5.731, 15.065], [9.888, 4.021, 21.71], [4.554, 3.914, 18.644], [9.887, 0.52, 21.713], [4.686, 2.273, 23.672], [5.811, 9.262, 20.083], [4.636, 0.523, 21.718], [0.804, 5.769, 22.195], [5.91, 5.669, 20.122], [3.294, 1.704, 19.393], [0.764, 2.242, 20.154], [9.885, 7.521, 21.71], [1.916, 7.521, 21.915], [0.026, 0.812, 18.017], [9.934, 2.272, 23.67], [7.494, 9.27, 23.719], [7.494, 5.765, 23.724], [4.913, 0.546, 19.545], [6.051, 9.269, 22.197], [6.582, 8.994, 15.175], [6.602, 3.162, 17.183], [2.244, 2.27, 23.731], [1.622, 7.582, 19.243], [1.596, 0.55, 19.172], [6.633, 1.363, 14.896], [2.245, 9.27, 23.73], [10.197, 4.772, 17.715], [3.389, 7.52, 23.307], [7.166, 0.519, 21.904], [4.636, 4.027, 21.72], [1.916, 0.52, 21.917], [6.671, 5.443, 17.566], [0.804, 2.269, 22.199], [8.556, 10.249, 19.404], [8.926, 8.445, 19.917], [3.426, 6.508, 19.379], [9.936, 9.266, 23.67], [8.64, 7.516, 23.296], [10.146, 3.865, 19.503], [7.493, 2.267, 23.719], [3.599, 2.577, 17.298], [5.384, 7.457, 19.276], [0.803, 9.269, 22.198], [8.654, 6.18, 17.705], [7.166, 4.02, 21.905], [1.681, 7.995, 17.364], [7.488, 7.567, 18.863], [4.609, 3.927, 15.882], [7.163, 7.517, 21.912], [3.389, 4.019, 23.306], [9.935, 5.767, 23.667], [8.639, 4.017, 23.295], [1.082, 5.611, 20.081], [1.961, 2.782, 16.016], [4.686, 5.77, 23.682], [2.0, 3.715, 18.351], [2.243, 5.77, 23.726], [3.104, 4.556, 19.805], [8.429, 4.976, 19.486], [10.036, 7.404, 18.69], [4.688, 9.272, 23.676], [6.049, 5.767, 22.203], [3.893, 1.405, 15.135], [2.069, 9.848, 15.079], [5.171, 1.001, 17.57], [5.547, 0.126, 13.117], [7.392, 4.271, 15.113], [8.27, 7.898, 12.166], [2.341, 5.524, 16.545], [1.766, 9.753, 13.333], [7.106, 10.213, 14.123], [2.489, 0.638, 17.163], [8.684, 2.466, 19.029], [8.22, 5.644, 14.357], [3.756, 7.772, 15.238], [5.522, 7.788, 15.737], [6.644, 1.495, 16.684], [3.116, 9.456, 19.051], [5.131, 1.656, 13.99], [2.102, 1.142, 15.322], [5.557, 6.054, 15.469], [8.506, 6.643, 15.789], [1.099, 4.26, 16.681]]}, "structure_after_r2SCAN": {"cell_angstrom": [10.5, 10.5, 29.0], "elements": "Si Si O O Si O Si O Si Si O O O O O O Si O O Si O O Si O O O O O Si O O O O Si O O Si Si O O Si O Si Si O O Si Si O O O O O O Si O O O O O O O Si O O Si O Si Si O O Si O O O Hf Hf O Hf Hf O Hf Hf O O O O O O Hf O O O O O O O O O Hf Hf O O O Hf Hf O O O Hf O O O O Hf O Hf O O Hf Hf O Hf Hf Hf Hf O O O O O Hf O Hf O O O O O Hf O O O Hf O O O O O O O Al Al O O Ge O Al Al O Ge Al O O Al", "tags": "101011110001111000100001101100000001100111100011101010011100011000010001112212221112122122111221222121121112122221211122121121211122221121211122111111111111111111111", "positions_angstrom": [[0.453, 4.696, 13.751], [3.743, 7.962, 6.309], [8.103, 0.604, 17.022], [6.683, 7.696, 8.204], [9.326, 9.108, 12.223], [1.209, 7.762, 9.673], [4.834, 9.434, 12.095], [2.721, 5.621, 9.366], [7.82, 4.75, 7.362], [2.595, 2.684, 7.638], [5.491, 1.182, 6.475], [0.296, 3.367, 12.806], [0.297, 8.923, 12.853], [5.583, 8.09, 12.589], [3.255, 9.478, 12.321], [7.615, 5.301, 8.881], [2.109, 6.927, 8.618], [10.08, 1.79, 8.475], [6.338, 6.686, 10.645], [6.416, 6.373, 9.089], [4.412, 10.348, 8.437], [3.906, 3.559, 7.958], [4.159, 0.345, 6.901], [5.504, 9.78, 10.641], [6.962, 5.934, 13.135], [9.396, 4.462, 7.199], [5.097, 2.868, 12.776], [4.324, 1.474, 10.642], [6.806, 7.455, 6.592], [1.114, 6.364, 7.487], [6.284, 1.548, 8.972], [2.072, 2.208, 9.075], [2.573, 7.153, 5.457], [4.028, 4.717, 9.079], [5.128, 5.672, 8.426], [0.055, 4.305, 15.234], [0.042, 8.872, 9.408], [6.64, 1.864, 7.406], [7.368, 5.939, 6.337], [1.98, 5.303, 13.684], [1.225, 2.187, 12.307], [2.633, 2.878, 11.943], [8.98, 0.814, 18.341], [9.496, 8.738, 6.664], [3.752, 9.564, 6.009], [1.523, 3.654, 6.965], [6.184, 4.492, 16.118], [0.786, 1.27, 9.435], [4.508, 4.108, 10.505], [0.493, 5.216, 5.269], [9.596, 9.337, 10.619], [6.892, 3.44, 7.129], [1.501, 1.043, 13.464], [9.544, 8.254, 8.225], [1.056, 6.641, 5.894], [8.471, 10.217, 13.046], [0.943, 10.201, 9.054], [0.568, 1.441, 11.026], [3.296, 7.754, 7.873], [2.926, 1.389, 6.748], [8.011, 1.134, 7.009], [9.672, 5.616, 13.286], [4.14, 2.854, 11.436], [10.473, 7.84, 5.712], [5.292, 7.533, 5.976], [9.605, 1.288, 6.981], [10.063, 10.273, 6.599], [5.193, 0.539, 9.662], [0.107, 3.94, 6.261], [7.954, 8.522, 6.122], [10.096, 2.412, 5.872], [6.84, 7.15, 12.104], [6.072, 2.017, 19.992], [0.719, 9.121, 20.005], [1.943, 3.883, 21.843], [8.663, 0.382, 23.225], [6.699, 3.806, 19.081], [4.662, 7.388, 21.649], [3.416, 0.384, 23.234], [6.077, 2.134, 22.124], [4.996, 8.078, 17.366], [3.124, 9.034, 16.708], [3.455, 5.651, 15.017], [9.914, 3.887, 21.639], [4.574, 3.8, 18.579], [9.913, 0.385, 21.642], [4.712, 2.138, 23.601], [5.823, 9.126, 20.017], [4.662, 0.388, 21.647], [0.83, 5.634, 22.124], [5.935, 5.541, 20.058], [3.319, 1.59, 19.34], [0.791, 2.118, 20.083], [9.911, 7.386, 21.64], [1.942, 7.386, 21.844], [0.041, 0.662, 17.968], [9.96, 2.137, 23.599], [7.52, 9.135, 23.648], [7.52, 5.63, 23.654], [4.919, 0.412, 19.472], [6.077, 9.134, 22.126], [6.596, 8.924, 15.138], [6.618, 3.053, 17.117], [2.27, 2.135, 23.66], [1.648, 7.453, 19.151], [1.616, 0.433, 19.112], [6.648, 1.294, 14.856], [2.271, 9.135, 23.659], [10.214, 4.638, 17.653], [3.415, 7.385, 23.236], [7.192, 0.384, 21.833], [4.662, 3.892, 21.649], [1.942, 0.385, 21.846], [6.686, 5.331, 17.515], [0.829, 2.134, 22.128], [8.567, 10.106, 19.349], [8.953, 8.306, 19.858], [3.451, 6.38, 19.293], [9.961, 9.131, 23.599], [8.666, 7.381, 23.226], [10.164, 3.731, 19.436], [7.519, 2.132, 23.648], [3.618, 2.478, 17.232], [5.42, 7.324, 19.202], [0.828, 9.134, 22.128], [8.681, 6.053, 17.646], [7.192, 3.885, 21.834], [1.716, 7.914, 17.292], [7.52, 7.433, 18.813], [4.632, 3.832, 15.811], [7.189, 7.382, 21.841], [3.415, 3.884, 23.235], [9.961, 5.632, 23.596], [8.665, 3.882, 23.224], [1.105, 5.475, 20.012], [1.965, 2.692, 15.95], [4.712, 5.635, 23.611], [2.024, 3.597, 18.282], [2.269, 5.635, 23.655], [3.125, 4.428, 19.736], [8.448, 4.838, 19.413], [10.062, 7.264, 18.638], [4.714, 9.137, 23.605], [6.075, 5.632, 22.132], [3.902, 1.322, 15.087], [2.101, 9.76, 15.025], [5.187, 0.88, 17.502], [5.552, 0.078, 13.085], [7.422, 4.188, 15.055], [8.278, 7.857, 12.15], [2.367, 5.43, 16.498], [1.781, 9.679, 13.289], [7.106, 10.151, 14.089], [2.502, 0.553, 17.111], [8.71, 2.32, 18.976], [8.242, 5.569, 14.305], [3.781, 7.688, 15.185], [5.547, 7.699, 15.679], [6.663, 1.385, 16.639], [3.148, 9.36, 18.986], [5.147, 1.608, 13.959], [2.109, 1.049, 15.27], [5.576, 5.965, 15.429], [8.526, 6.556, 15.74], [1.117, 4.169, 16.608]]}, "run_times": ["melt and quench of 2 cells with the learned potential PET-MAD, 64 runs (165 atoms): 2,256 to 6,742 s each on 4 vCPUs (AMD EPYC, Intel Xeon).", "r²SCAN relaxation, 128 runs (165 atoms): 96 to 715 s each on 16 vCPUs (AMD EPYC, Intel Xeon).", "HSE06 single point, 4 runs (165 atoms): 383 to 537 s each on 16 vCPUs (AMD EPYC)."]}